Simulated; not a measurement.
{"material": "amorphous Si₀.₆La₀.₄O₁.₈ on InGaAs₂", "family": "amorphous insulators on silicon, germanium and other cubic channels", "design": {"channel": "InGaAs2", "host": "Si", "guest": "La", "share": 0.4, "nitrogen": 0}, "what": "one periodic stack of amorphous Si₀.₆La₀.₄O₁.₈ and InGaAs₂(001), with two interfaces", "formula": "Ga24In24La20As40O102Si30", "method": "A stack is periodic, with two abrupt interfaces on InGaAs₂(001), and has no native oxide, interlayer, hydrogen or fixed charge. Both of the channel's faces end in Ga and In. The insulator has just enough extra anions to take the electrons of the faces' cut bonds. The channel is an unstrained, ordered cell of eight atoms, and not a random alloy. The insulator was melted and quenched between the faces by the learned potential PET-MAD, with every mass set to 25 u, under restraints that keep the channel whole, its back bonds free of anions, the anions apart and the film unpolarised. Then r²SCAN relaxed it for up to about eight steps at one k-point, with the channel's inner planes held, and lined up the two sides by the potentials at their atoms. The insulator's edges are medians over 6 cells of the glass alone, which PET-MAD quenched and r²SCAN relaxed. They are from PBE0 with 1/ε∞ of exact exchange, in one snapshot of PET-MAD's zero-point and 300 K vibrations. The channel's edges are HSE06's at r²SCAN's lattice, with the valence edge raised as spin–orbit coupling raises r²SCAN's. The code is our DFT code, but for the channel's lattice and spin–orbit shift and the glass's ε∞, which are VASP's.", "check_against_measurements": {"summary": "This method failed its check, against internal photoemission from one group on 12 channels and photoemission from seven groups on silicon. Between channels, a change in the insulator's conduction edge over the channel's valence edge was 0.68 eV off (root mean square), where 0.5 was allowed and predicting no change gives 0.70. A change of insulator was 0.69 eV off for electrons, against 0.64, and 0.87 for holes, against 0.92. Without silica, both were about twice as far off as predicting no change. Against internal photoemission, the conduction edges of insulators other than silica lay 0.5 eV too low on silicon, on average, and 0.5 eV too high on germanium. Barriers for holes were 0.7 eV too high on average, and Al₂O₃'s and HfO₂'s on silicon 0.9 to 2.3 eV too high. Nine of the alloy channels weren't compared, SiGe among them. The channel's gap, which the barrier for electrons subtracts, is unchecked, as are the density, the permittivity and the bonds.", "properties": {}}, "caveats": ["The potential feels no long-range field, and it sets where the ions near the interface end up, and so the interface's dipole. Melting eight pairs again in r²SCAN moved their mean barriers by up to 0.7 eV, and the standard errors leave that out.", "A stack has a gap if r²SCAN gives it over 0.3 eV at its one k-point. The others are averaged in, and the mean is unsound if they are the majority.", "By our own rule, a cell is partly crystallised if its cations' strongest Bragg peak is over half a perfect crystal's. Glassy ones have 0.15 to 0.4 of it, and some lie between.", "The hybrid's gaps of these glasses can miss those of real films by about 2 eV either way. Silica's is 9.9 eV against a measured 8.9 (Afanas'ev and Stesmans, 2000)."], "this_stack": {"electron_barrier_ev": 3.518, "hole_barrier_ev": 3.315, "r2scan_gap_at_one_k_point_ev": 1.454}, "mean_of_all_stacks": {"electron_barrier_ev": 3.786, "hole_barrier_ev": 3.048, "percent_with_a_gap": 100.0}, "partly_crystallised": false, "strongest_bragg_peak_of_the_cations": 0.163, "mean_atom_of_the_channel_faces": {"bonds_to_insulator_anions": 2.125, "bonds_to_insulator_cations": 0.062, "bonds_along_the_face": 0.0, "share_with_under_four_bonds": 0.062}, "largest_force_left_ev_angstrom": 0.035, "quench_ps": 13.8, "structure_from_learned_potential": {"lattice_angstrom": [[11.782, 0.0, 0.0], [0.0, 11.782, 0.0], [0.0, 0.0, 32.765]], "sites_fractional": [["Ga", 0.9875, 0.9835, 0.439], ["In", 0.1915, 0.2261, 0.4542], ["Ga", 0.9749, 0.4875, 0.4445], ["In", 0.2714, 0.7711, 0.4401], ["Ga", 0.5359, 0.0469, 0.4558], ["In", 0.7728, 0.2344, 0.448], ["Ga", 0.536, 0.5239, 0.4528], ["In", 0.7653, 0.7571, 0.4496], ["As", 0.1123, 0.3776, 0.4038], ["As", 0.3815, 0.1384, 0.4132], ["As", 0.111, 0.8622, 0.3983], ["As", 0.3973, 0.6219, 0.4064], ["As", 0.624, 0.372, 0.4099], ["As", 0.895, 0.1257, 0.3964], ["As", 0.6109, 0.8808, 0.4102], ["As", 0.876, 0.6236, 0.4006], ["Ga", 0.0044, 0.254, 0.3559], ["In", 0.2559, 0.0054, 0.3616], ["Ga", 0.9944, 0.742, 0.3562], ["In", 0.2546, 0.503, 0.3602], ["Ga", 0.4987, 0.2541, 0.363], ["In", 0.7446, 0.9957, 0.3605], ["Ga", 0.5053, 0.7563, 0.3609], ["In", 0.7425, 0.4931, 0.3588], ["As", 0.1151, 0.125, 0.3146], ["As", 0.385, 0.375, 0.3146], ["As", 0.1151, 0.625, 0.3146], ["As", 0.385, 0.875, 0.3146], ["As", 0.6151, 0.125, 0.3146], ["As", 0.885, 0.375, 0.3146], ["As", 0.6151, 0.625, 0.3146], ["As", 0.885, 0.875, 0.3146], ["Ga", 0.0, 0.0, 0.2697], ["In", 0.25, 0.25, 0.2697], ["Ga", 0.0, 0.5, 0.2697], ["In", 0.25, 0.75, 0.2697], ["Ga", 0.5, 0.0, 0.2697], ["In", 0.75, 0.25, 0.2697], ["Ga", 0.5, 0.5, 0.2697], ["In", 0.75, 0.75, 0.2697], ["As", 0.1151, 0.375, 0.2247], ["As", 0.385, 0.125, 0.2247], ["As", 0.1151, 0.875, 0.2247], ["As", 0.385, 0.625, 0.2247], ["As", 0.6151, 0.375, 0.2247], ["As", 0.885, 0.125, 0.2247], ["As", 0.6151, 0.875, 0.2247], ["As", 0.885, 0.625, 0.2247], ["Ga", 0.0, 0.25, 0.1798], ["In", 0.25, 0.0, 0.1798], ["Ga", 0.0, 0.75, 0.1798], ["In", 0.25, 0.5, 0.1798], ["Ga", 0.5, 0.25, 0.1798], ["In", 0.75, 0.0, 0.1798], ["Ga", 0.5, 0.75, 0.1798], ["In", 0.75, 0.5, 0.1798], ["As", 0.1151, 0.125, 0.1348], ["As", 0.385, 0.375, 0.1348], ["As", 0.1151, 0.625, 0.1348], ["As", 0.385, 0.875, 0.1348], ["As", 0.6151, 0.125, 0.1348], ["As", 0.885, 0.375, 0.1348], ["As", 0.6151, 0.625, 0.1348], ["As", 0.885, 0.875, 0.1348], ["Ga", 0.9994, 0.9949, 0.0901], ["In", 0.2511, 0.2491, 0.0899], ["Ga", 0.9996, 0.5026, 0.0883], ["In", 0.2454, 0.756, 0.0902], ["Ga", 0.4943, 0.008, 0.0908], ["In", 0.7589, 0.243, 0.0906], ["Ga", 0.5018, 0.4994, 0.0928], ["In", 0.759, 0.7459, 0.0885], ["As", 0.116, 0.372, 0.043], ["As", 0.3876, 0.136, 0.0422], ["As", 0.1091, 0.8739, 0.0437], ["As", 0.3953, 0.6332, 0.0499], ["As", 0.6247, 0.3782, 0.0507], ["As", 0.8869, 0.1161, 0.0421], ["As", 0.6257, 0.8929, 0.0518], ["As", 0.8989, 0.63, 0.0396], ["Ga", 0.018, 0.2263, 0.9993], ["In", 0.2238, 0.0272, 0.0044], ["Ga", 0.0273, 0.7399, 0.9845], ["In", 0.2672, 0.5019, 0.0084], ["Ga", 0.5293, 0.2601, 0.0009], ["In", 0.721, 0.0257, 0.997], ["Ga", 0.5243, 0.7597, 0.0105], ["In", 0.7337, 0.5203, 0.005], ["Si", 0.5937, 0.4242, 0.9271], ["La", 0.2979, 0.1092, 0.7443], ["O", 0.9027, 0.3688, 0.4735], ["O", 0.6331, 0.2427, 0.6536], ["O", 0.1419, 0.6269, 0.98], ["O", 0.1872, 0.9237, 0.881], ["O", 0.8146, 0.9287, 0.7279], ["Si", 0.4854, 0.7893, 0.8398], ["O", 0.1043, 0.856, 0.595], ["O", 0.0199, 0.7048, 0.5501], ["O", 0.498, 0.0432, 0.5099], ["O", 0.4971, 0.8834, 0.8033], ["Si", 0.3335, 0.7633, 0.5818], ["O", 0.0256, 0.4413, 0.8359], ["O", 0.4842, 0.6155, 0.6861], ["La", 0.7659, 0.3608, 0.7614], ["La", 0.1459, 0.8521, 0.8169], ["O", 0.0134, 0.5743, 0.4883], ["O", 0.1275, 0.0659, 0.8049], ["Si", 0.8345, 0.4282, 0.6678], ["Si", 0.1856, 0.5743, 0.7592], ["La", 0.6376, 0.6501, 0.5458], ["O", 0.9005, 0.0608, 0.5783], ["O", 0.5577, 0.4737, 0.5685], ["O", 0.0553, 0.2377, 0.6339], ["Si", 0.8589, 0.9346, 0.6805], ["La", 0.0549, 0.7058, 0.6389], ["O", 0.5128, 0.2689, 0.5314], ["O", 0.626, 0.6356, 0.4745], ["O", 0.8055, 0.2216, 0.8896], ["O", 0.233, 0.099, 0.6094], ["La", 0.1638, 0.1227, 0.8959], ["Si", 0.425, 0.8882, 0.7602], ["La", 0.7842, 0.1891, 0.6145], ["O", 0.4512, 0.6992, 0.5709], ["O", 0.0973, 0.2775, 0.5084], ["O", 0.8321, 0.4115, 0.618], ["O", 0.2061, 0.2865, 0.8345], ["Si", 0.045, 0.1313, 0.7736], ["O", 0.0971, 0.127, 0.7274], ["La", 0.5901, 0.0952, 0.7916], ["O", 0.7371, 0.4939, 0.6925], ["O", 0.86, 0.3114, 0.6918], ["O", 0.533, 0.5361, 0.9069], ["O", 0.7521, 0.9753, 0.8049], ["La", 0.3668, 0.5416, 0.8701], ["Si", 0.2044, 0.8689, 0.9261], ["O", 0.3481, 0.1753, 0.8806], ["O", 0.7579, 0.8589, 0.657], ["O", 0.8801, 0.7102, 0.6192], ["O", 0.8605, 0.0619, 0.6634], ["O", 0.3159, 0.5346, 0.9474], ["O", 0.6225, 0.1098, 0.8692], ["Si", 0.9719, 0.5641, 0.7172], ["La", 0.0434, 0.0346, 0.6238], ["O", 0.2638, 0.3004, 0.72], ["O", 0.9341, 0.4859, 0.7548], ["Si", 0.1154, 0.8023, 0.55], ["Si", 0.6369, 0.6222, 0.7942], ["O", 0.9457, 0.673, 0.9398], ["O", 0.4237, 0.1906, 0.6859], ["O", 0.6789, 0.0979, 0.4675], ["La", 0.0715, 0.3108, 0.694], ["O", 0.662, 0.6823, 0.6251], ["O", 0.097, 0.8957, 0.5145], ["O", 0.7166, 0.4679, 0.9445], ["O", 0.3465, 0.9015, 0.5883], ["O", 0.4775, 0.3824, 0.6892], ["O", 0.9155, 0.2747, 0.9588], ["O", 0.6585, 0.121, 0.5626], ["O", 0.0879, 0.856, 0.9513], ["O", 0.497, 0.8292, 0.9617], ["O", 0.87, 0.5982, 0.871], ["O", 0.9234, 0.3211, 0.5554], ["Si", 0.1107, 0.3645, 0.8102], ["La", 0.9812, 0.4656, 0.9033], ["Si", 0.8587, 0.9571, 0.7742], ["O", 0.4583, 0.4619, 0.4954], ["Si", 0.9277, 0.4409, 0.5814], ["O", 0.4573, 0.7761, 0.7348], ["O", 0.054, 0.4674, 0.5956], ["O", 0.2655, 0.7441, 0.924], ["O", 0.7013, 0.2556, 0.8186], ["La", 0.7919, 0.9972, 0.5254], ["O", 0.2985, 0.909, 0.475], ["O", 0.5761, 0.6801, 0.8345], ["O", 0.7171, 0.5143, 0.8025], ["O", 0.4737, 0.0039, 0.7406], ["O", 0.6099, 0.2393, 0.7357], ["O", 0.1232, 0.06, 0.4665], ["O", 0.6372, 0.663, 0.9913], ["Si", 0.9226, 0.206, 0.9156], ["Si", 0.5307, 0.1358, 0.5449], ["O", 0.4057, 0.3769, 0.8426], ["O", 0.1133, 0.5695, 0.7155], ["O", 0.1533, 0.5636, 0.8979], ["O", 0.1224, 0.6653, 0.7874], ["O", 0.2881, 0.3707, 0.6456], ["O", 0.3947, 0.1793, 0.8015], ["O", 0.038, 0.2709, 0.7824], ["La", 0.6271, 0.7143, 0.9236], ["O", 0.9501, 0.0723, 0.9138], ["La", 0.9077, 0.6555, 0.8021], ["O", 0.8244, 0.7036, 0.5072], ["O", 0.9994, 0.7713, 0.8625], ["O", 0.5348, 0.5847, 0.7627], ["Si", 0.9324, 0.6315, 0.522], ["O", 0.509, 0.3652, 0.9601], ["O", 0.9498, 0.8646, 0.7893], ["O", 0.2417, 0.7499, 0.5436], ["O", 0.2809, 0.6908, 0.6201], ["O", 0.5903, 0.1348, 0.9766], ["O", 0.5304, 0.8547, 0.8797], ["O", 0.3628, 0.7304, 0.8397], ["O", 0.9151, 0.0867, 0.7736], ["O", 0.3516, 0.4034, 0.5647], ["O", 0.1838, 0.449, 0.7801], ["La", 0.6933, 0.6868, 0.6984], ["Si", 0.3541, 0.3165, 0.6838], ["Si", 0.3198, 0.0351, 0.5791], ["Si", 0.3467, 0.2548, 0.8398], ["O", 0.0262, 0.2692, 0.8923], ["Si", 0.199, 0.9782, 0.4972], ["Si", 0.4707, 0.3997, 0.5391], ["O", 0.6962, 0.9623, 0.9387], ["O", 0.7185, 0.7132, 0.7719], ["O", 0.8703, 0.5388, 0.5529], ["O", 0.2853, 0.9691, 0.9465], ["Si", 0.6821, 0.2358, 0.8671], ["La", 0.1858, 0.3054, 0.5842], ["O", 0.4349, 0.1101, 0.58], ["Si", 0.9107, 0.7162, 0.8941], ["Si", 0.4407, 0.6388, 0.7313], ["O", 0.8873, 0.1686, 0.4979], ["O", 0.7326, 0.8337, 0.5718], ["Si", 0.9578, 0.2816, 0.5083], ["O", 0.9562, 0.5002, 0.6729], ["O", 0.253, 0.0518, 0.5343], ["O", 0.6154, 0.3338, 0.8902], ["Si", 0.5519, 0.2578, 0.6912], ["O", 0.9833, 0.8811, 0.6704], ["O", 0.1332, 0.1525, 0.9716], ["O", 0.2914, 0.9063, 0.7671], ["La", 0.4266, 0.5403, 0.622], ["Si", 0.7606, 0.7765, 0.6149], ["O", 0.3153, 0.6011, 0.7457], ["La", 0.4984, 0.0083, 0.9276], ["O", 0.9087, 0.6822, 0.7167], ["Si", 0.2124, 0.6214, 0.937], ["La", 0.7972, 0.9813, 0.8801], ["O", 0.8755, 0.909, 0.466], ["O", 0.7969, 0.7926, 0.8961]]}, "structure_after_r2scan": {"lattice_angstrom": [[11.782, 0.0, 0.0], [0.0, 11.782, 0.0], [0.0, 0.0, 32.765]], "sites_fractional": [["Ga", 0.9862, 0.9815, 0.4395], ["In", 0.1933, 0.2226, 0.4539], ["Ga", 0.974, 0.4835, 0.4437], ["In", 0.2663, 0.7633, 0.4405], ["Ga", 0.534, 0.0437, 0.4558], ["In", 0.7712, 0.2304, 0.4484], ["Ga", 0.5329, 0.5196, 0.4527], ["In", 0.7648, 0.7545, 0.4494], ["As", 0.1128, 0.3742, 0.4037], ["As", 0.3811, 0.1372, 0.4129], ["As", 0.1088, 0.8586, 0.3984], ["As", 0.397, 0.6205, 0.4058], ["As", 0.6225, 0.3683, 0.4101], ["As", 0.8952, 0.1243, 0.3965], ["As", 0.6095, 0.878, 0.4105], ["As", 0.8757, 0.6213, 0.4003], ["Ga", 0.0035, 0.2533, 0.3561], ["In", 0.2545, 0.0033, 0.3624], ["Ga", 0.9923, 0.7401, 0.356], ["In", 0.2534, 0.5018, 0.3605], ["Ga", 0.4979, 0.253, 0.363], ["In", 0.7438, 0.9945, 0.3612], ["Ga", 0.5051, 0.7557, 0.3609], ["In", 0.7408, 0.4912, 0.3593], ["As", 0.1151, 0.125, 0.3146], ["As", 0.385, 0.375, 0.3146], ["As", 0.1151, 0.625, 0.3146], ["As", 0.385, 0.875, 0.3146], ["As", 0.6151, 0.125, 0.3146], ["As", 0.885, 0.375, 0.3146], ["As", 0.6151, 0.625, 0.3146], ["As", 0.885, 0.875, 0.3146], ["Ga", 0.0, 0.0, 0.2697], ["In", 0.25, 0.25, 0.2697], ["Ga", 0.0, 0.5, 0.2697], ["In", 0.25, 0.75, 0.2697], ["Ga", 0.5, 0.0, 0.2697], ["In", 0.75, 0.25, 0.2697], ["Ga", 0.5, 0.5, 0.2697], ["In", 0.75, 0.75, 0.2697], ["As", 0.1151, 0.375, 0.2247], ["As", 0.385, 0.125, 0.2247], ["As", 0.1151, 0.875, 0.2247], ["As", 0.385, 0.625, 0.2247], ["As", 0.6151, 0.375, 0.2247], ["As", 0.885, 0.125, 0.2247], ["As", 0.6151, 0.875, 0.2247], ["As", 0.885, 0.625, 0.2247], ["Ga", 0.0, 0.25, 0.1798], ["In", 0.25, 0.0, 0.1798], ["Ga", 0.0, 0.75, 0.1798], ["In", 0.25, 0.5, 0.1798], ["Ga", 0.5, 0.25, 0.1798], ["In", 0.75, 0.0, 0.1798], ["Ga", 0.5, 0.75, 0.1798], ["In", 0.75, 0.5, 0.1798], ["As", 0.1151, 0.125, 0.1348], ["As", 0.385, 0.375, 0.1348], ["As", 0.1151, 0.625, 0.1348], ["As", 0.385, 0.875, 0.1348], ["As", 0.6151, 0.125, 0.1348], ["As", 0.885, 0.375, 0.1348], ["As", 0.6151, 0.625, 0.1348], ["As", 0.885, 0.875, 0.1348], ["Ga", 1.0, 0.9943, 0.0897], ["In", 0.2489, 0.2504, 0.089], ["Ga", 0.9994, 0.5027, 0.0877], ["In", 0.2443, 0.757, 0.09], ["Ga", 0.4932, 0.0084, 0.0903], ["In", 0.7579, 0.243, 0.0899], ["Ga", 0.5015, 0.4985, 0.0922], ["In", 0.757, 0.7473, 0.0886], ["As", 0.11, 0.3706, 0.0417], ["As", 0.3839, 0.1333, 0.041], ["As", 0.1032, 0.8688, 0.0433], ["As", 0.3916, 0.6302, 0.0494], ["As", 0.6215, 0.3757, 0.0494], ["As", 0.8789, 0.1091, 0.0414], ["As", 0.6206, 0.8892, 0.051], ["As", 0.8927, 0.6286, 0.039], ["Ga", 0.0066, 0.2235, 0.9992], ["In", 0.2159, 0.0237, 0.0045], ["Ga", 0.0108, 0.73, 0.9827], ["In", 0.2609, 0.5027, 0.0073], ["Ga", 0.5257, 0.2557, 0.9996], ["In", 0.7123, 0.0183, 0.9944], ["Ga", 0.5179, 0.7552, 0.0096], ["In", 0.7278, 0.5185, 0.0029], ["Si", 0.5866, 0.4221, 0.9262], ["La", 0.2768, 0.1003, 0.743], ["O", 0.9014, 0.3645, 0.4727], ["O", 0.617, 0.2328, 0.6514], ["O", 0.1285, 0.6201, 0.9786], ["O", 0.1598, 0.9241, 0.8805], ["O", 0.8, 0.9135, 0.7272], ["Si", 0.4626, 0.7838, 0.8387], ["O", 0.0992, 0.8537, 0.5932], ["O", 0.0213, 0.6983, 0.549], ["O", 0.4973, 0.0379, 0.5098], ["O", 0.4775, 0.8774, 0.8022], ["Si", 0.3277, 0.7593, 0.5822], ["O", 0.0043, 0.428, 0.8327], ["O", 0.4657, 0.608, 0.6846], ["La", 0.7458, 0.3561, 0.7591], ["La", 0.1301, 0.8464, 0.815], ["O", 0.0103, 0.5725, 0.487], ["O", 0.1138, 0.0563, 0.7949], ["Si", 0.8133, 0.427, 0.6653], ["Si", 0.1638, 0.5711, 0.7562], ["La", 0.6298, 0.6457, 0.5453], ["O", 0.8958, 0.0531, 0.5802], ["O", 0.5476, 0.4684, 0.5677], ["O", 0.0404, 0.2325, 0.6323], ["Si", 0.8512, 0.9218, 0.6806], ["La", 0.0497, 0.6908, 0.6343], ["O", 0.5092, 0.2625, 0.5307], ["O", 0.6241, 0.6304, 0.4739], ["O", 0.7886, 0.2141, 0.8893], ["O", 0.2246, 0.0963, 0.6074], ["La", 0.1499, 0.1204, 0.8988], ["Si", 0.409, 0.881, 0.7582], ["La", 0.7793, 0.1812, 0.6175], ["O", 0.4455, 0.6947, 0.5723], ["O", 0.0962, 0.2733, 0.5074], ["O", 0.8174, 0.4085, 0.6152], ["O", 0.1857, 0.2778, 0.83], ["Si", 0.0265, 0.1242, 0.7661], ["O", 0.0764, 0.1226, 0.7196], ["La", 0.5695, 0.092, 0.7902], ["O", 0.7138, 0.489, 0.69], ["O", 0.8419, 0.3087, 0.6879], ["O", 0.5259, 0.535, 0.907], ["O", 0.7322, 0.9743, 0.803], ["La", 0.3584, 0.5372, 0.8695], ["Si", 0.1804, 0.8648, 0.9248], ["O", 0.3275, 0.1726, 0.8787], ["O", 0.7505, 0.8494, 0.6558], ["O", 0.8755, 0.7079, 0.6143], ["O", 0.8525, 0.0509, 0.665], ["O", 0.3079, 0.5379, 0.9463], ["O", 0.6038, 0.1067, 0.8683], ["Si", 0.9487, 0.5624, 0.7157], ["La", 0.0381, 0.0268, 0.6269], ["O", 0.2479, 0.2928, 0.719], ["O", 0.9143, 0.4791, 0.7523], ["Si", 0.1133, 0.7997, 0.5485], ["Si", 0.6128, 0.6151, 0.7931], ["O", 0.9301, 0.6643, 0.9375], ["O", 0.4059, 0.1828, 0.6836], ["O", 0.677, 0.0941, 0.4665], ["La", 0.0571, 0.3142, 0.6916], ["O", 0.6586, 0.6725, 0.6241], ["O", 0.0964, 0.8891, 0.5115], ["O", 0.7116, 0.4616, 0.9429], ["O", 0.3403, 0.8971, 0.5903], ["O", 0.4609, 0.3743, 0.6859], ["O", 0.9018, 0.2694, 0.9589], ["O", 0.6556, 0.1161, 0.563], ["O", 0.0663, 0.8512, 0.9515], ["O", 0.4837, 0.8266, 0.9618], ["O", 0.8495, 0.5915, 0.8693], ["O", 0.9276, 0.3204, 0.5549], ["Si", 0.0912, 0.3565, 0.8058], ["La", 0.9627, 0.457, 0.9002], ["Si", 0.8395, 0.9514, 0.7731], ["O", 0.453, 0.4546, 0.4942], ["Si", 0.9191, 0.4394, 0.5811], ["O", 0.4458, 0.7694, 0.733], ["O", 0.042, 0.4714, 0.5982], ["O", 0.2397, 0.74, 0.9207], ["O", 0.6864, 0.2499, 0.8173], ["La", 0.7897, 0.9925, 0.5266], ["O", 0.2991, 0.9063, 0.4725], ["O", 0.5505, 0.6716, 0.8338], ["O", 0.6947, 0.5081, 0.8005], ["O", 0.456, 0.998, 0.7391], ["O", 0.5916, 0.2328, 0.7334], ["O", 0.1238, 0.0571, 0.4655], ["O", 0.6324, 0.6622, 0.9891], ["Si", 0.9051, 0.1996, 0.9159], ["Si", 0.5277, 0.1301, 0.5452], ["O", 0.3835, 0.3722, 0.8408], ["O", 0.0906, 0.5667, 0.7125], ["O", 0.141, 0.5467, 0.8976], ["O", 0.1001, 0.6622, 0.7841], ["O", 0.2679, 0.3653, 0.6451], ["O", 0.376, 0.1726, 0.7998], ["O", 0.0223, 0.2639, 0.7761], ["La", 0.6187, 0.716, 0.9217], ["O", 0.9306, 0.0657, 0.9153], ["La", 0.8855, 0.6516, 0.8001], ["O", 0.8231, 0.704, 0.5071], ["O", 0.9937, 0.752, 0.8605], ["O", 0.5095, 0.576, 0.7623], ["Si", 0.9297, 0.6288, 0.5211], ["O", 0.5036, 0.3633, 0.9598], ["O", 0.9277, 0.8615, 0.792], ["O", 0.2409, 0.7494, 0.5424], ["O", 0.2693, 0.6836, 0.6186], ["O", 0.5836, 0.1295, 0.9749], ["O", 0.5082, 0.8476, 0.8789], ["O", 0.3387, 0.728, 0.8382], ["O", 0.897, 0.0799, 0.7691], ["O", 0.3432, 0.3924, 0.5631], ["O", 0.1623, 0.4449, 0.7763], ["La", 0.6723, 0.686, 0.6977], ["Si", 0.3368, 0.3086, 0.6824], ["Si", 0.3149, 0.0301, 0.5789], ["Si", 0.3252, 0.2497, 0.8373], ["O", 0.0086, 0.2601, 0.8915], ["Si", 0.1994, 0.9732, 0.4956], ["Si", 0.4634, 0.3921, 0.5382], ["O", 0.6802, 0.9499, 0.9368], ["O", 0.6924, 0.709, 0.7717], ["O", 0.8655, 0.5344, 0.5506], ["O", 0.2655, 0.9623, 0.9454], ["Si", 0.6661, 0.2314, 0.866], ["La", 0.1723, 0.2991, 0.5829], ["O", 0.431, 0.1031, 0.5799], ["Si", 0.8984, 0.7076, 0.8915], ["Si", 0.4209, 0.6327, 0.7295], ["O", 0.8859, 0.165, 0.4985], ["O", 0.7197, 0.8285, 0.5711], ["Si", 0.9569, 0.2784, 0.5078], ["O", 0.9315, 0.5033, 0.6709], ["O", 0.2528, 0.0436, 0.5333], ["O", 0.603, 0.3331, 0.8884], ["Si", 0.5344, 0.2491, 0.6885], ["O", 0.9755, 0.8687, 0.671], ["O", 0.1244, 0.1508, 0.9726], ["O", 0.2746, 0.8948, 0.7638], ["La", 0.4151, 0.5296, 0.6208], ["Si", 0.7538, 0.7694, 0.6135], ["O", 0.2925, 0.6006, 0.742], ["La", 0.4823, 0.0013, 0.9274], ["O", 0.8822, 0.6781, 0.7188], ["Si", 0.1971, 0.6145, 0.9352], ["La", 0.7807, 0.9806, 0.878], ["O", 0.8719, 0.9078, 0.4653], ["O", 0.789, 0.7906, 0.8915]]}, "definitions": "The barrier for holes is the channel's valence edge less the insulator's, and that for electrons is the insulator's conduction edge less the channel's. By our own rule, the glass's valence edge passes over one filled level for every 20 anions, which in oxides usually puts it 0.2 to 0.7 eV under the highest, and with nitrogen can put it further. Its conduction edge passes over up to as many empty levels that are spread over fewer than ten atoms.", "run_times": ["r²SCAN and HSE06 on the channel's crystal in our DFT code (8 atoms): 279 s on 16 vCPUs (AMD EPYC).", "melt, quench and vibrations of the glass with PET-MAD, 6 runs (112 atoms): 1,949 to 2,708 s each on 4 vCPUs (AMD EPYC).", "r²SCAN relaxation of the glass in our DFT code, 6 runs (112 atoms): 209 to 543 s each on 16 vCPUs (AMD EPYC).", "levels of the glass in our DFT code, once with HSE06 and twice with dielectric-dependent PBE0, 6 runs (112 atoms): 307 to 638 s each on 16 vCPUs (AMD EPYC).", "melt and quench of the insulator on the channel with PET-MAD, 10 runs (240 atoms): 573 to 1,141 s each on 16 vCPUs (AMD EPYC, Intel Xeon).", "r²SCAN relaxation of the stack in our DFT code, 10 runs (240 atoms): 208 to 1,021 s each on 16 vCPUs (AMD EPYC, Intel Xeon)."]}